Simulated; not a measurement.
{"formula": "CaV2O6", "space_group": "C2/m", "property": "point defect", "of": {"defect": "Ca vacancy"}, "method": {"name": "r²SCAN supercell at one k-point, searched from several starting structures in PBEsol, corrected for its size, and set against HSE06's band edges", "program": "VASP 6.6.1, with our DFT code for the band edges and the permittivity, and pydefect 0.10.1 for the correction"}, "notes": ["Charges from +4 to −2 were calculated, in a supercell of 54 atoms whose images lie 9.5 Å apart. There, at one mean-value k-point, away from Γ, VASP relaxed 41 defect structures with PBEsol, and then, with r²SCAN, the best at each charge that the defect held. A relaxation stops, often at its first step in the second functional, once it is predicted to gain under 4 meV more in the first or 8 meV in the second, and that gain is counted. One that runs out of steps may have up to 50 meV left. The size correction (after Kumagai and Oba) uses a static permittivity of 7.4 to 17.5 by axis.", "Each charge's spin was chosen at a k-point that splits degenerate levels, and in PBEsol unless another came close there, so a higher one may be the true one. Only the nearest neighbours are listed, so longer bonds may be left out.", "The remaining notes are on the crystal's structure and ground state.", "A crystal with this formula and space group has been made, but this one began from another, predicted structure, and needn't have the same arrangement of atoms.", "In our tests on thirteen oxides of pentavalent V, the gap in r²SCAN was from 13% narrower than the measured one to 30% wider, and more often wider."], "caution": "Some of these results are doubtful; see the notes after them.", "structure": {"cell": {"a": 10.111, "b": 3.636, "c": 7.131, "beta": 103.51}, "sites": [["Ca", "2a", 0, 0, 0], ["V", "4i", 0.2362, 0, 0.6712], ["O", "4i", 0.0901, 0, 0.7282], ["O", "4i", 0.246, 0, 0.3964], ["O", "4i", 0.36, 0, 0.874]], "relaxed_in": "r²SCAN", "starting_structure": "a calculated one from the Alexandria database"}, "values": {"stable_charges": null, "transition_levels": null, "formation_energy_with_fermi_level_at_valence_band_top_eV": null, "formation_energy_with_fermi_level_in_mid_gap_eV": null}, "ground_state": {"method": "r²SCAN", "program": "our DFT code", "energy_above_hull_meV_per_atom": 0, "magnetic_order": "none"}, "notes_on_the_results": {"notes": ["The band edges are HSE06's, by our DFT code, 4.5 eV apart. Aligned by the mean electrostatic potential, HSE06's valence-band top lies 0.72 eV below r²SCAN's, and its conduction-band bottom 0.63 eV above r²SCAN's, whose gap is 3.16 eV with the supercell's settings. Unless it is said below, a deep level stays put while those edges move, so its depth changes by that edge's shift.", "The defect's levels aren't settled, since at a charge of +2 the whole cell rearranged. Started from the same rearrangement, the perfect supercell gains nothing that matters in PBEsol, so the rearrangement is the defect's own, and reaches too far for this cell.", "The study goes on without counting those runs of the defect, so none of the numbers below is settled. As the Fermi level rises through the gap, the defect's charge goes from +3 to +2, then −2. (+3/+2) lies 0.22 eV above the valence-band top and 4.29 eV below the conduction-band bottom. (+2/−2) lies 1.56 eV above the valence-band top and 2.95 eV below the conduction-band bottom. It takes more than one electron at once (negative U), and there the charge +1 lies 0.16 eV higher, 0 lies 0.14 eV higher and −1 lies 0.03 eV higher with its hole self-trapped (and its self-interaction taken out).", "At a charge of −2, its 6 nearest O (at first 2.34 Å away) move by up to 0.2 Å outwards. At a charge of +2, with two unpaired electrons and 97% of the atoms' spin on two O, one O atom nearby moves 1.2 Å towards the site, and then has 1 O at 1.22 Å, while 3 other O atoms move 0.6 to 1.2 Å. At a charge of +3, with one unpaired electron and 78% of the atoms' spin on two O, one O atom nearby moves 2.2 Å, into the empty site, and then has 2 O at 1.31 to 1.42 Å.", "Formation energy, not settled: 2.96 eV with the Fermi level in mid-gap (1.02 eV at the valence-band top and −1.55 eV at the conduction-band bottom), under the conditions of growth that favour the defect most, with a chemical potential, counted from the element at 0 K, of −6.91 eV for Ca, in equilibrium with O₂ gas at 1000 K and 1 bar and solid V₂O₅ from our own calculations. Under the conditions that favour it least, it costs 0.78 eV more. Where the energy is below zero, the defect would form until it had moved the Fermi level.", "At a charge of +2 the defect can capture an electron from the conduction-band bottom, which frees 2.79 eV. Its luminescence isn't settled, since its levels aren't, so these numbers are only for information. The atoms then move, by 12.0 amu^½ Å in mass-weighted distance, and give 1.69 eV to phonons, so the emission peaks at 1.10 eV. Of that relaxation, 0.17 eV is the correction for the cell's size, mostly for the ions' polarisation beyond it. The motion and its forces are only those within the cell. By the forces that set off that motion, the phonons' mean energy is 30 meV, and so the Huang–Rhys factor is 56. That makes the band 0.53 eV wide at half its height in the cold, and 0.73 eV at 300 K. The two states' parabolas cross 0.18 eV up, which is the classical barrier to capture without light. Any error in HSE06's gap passes into these energies. This capture is at the level (+2/+1), 1.71 eV above the valence-band top and 2.79 eV below the conduction-band bottom. That isn't among the levels above, since the state at a charge of +1 misses being stable by 0.16 eV where it comes nearest. In that state, with one unpaired electron and 84% of the atoms' spin on two O, one O atom nearby moves 1.6 Å, and then has 1 O at 1.31 Å, while one other O atom moves 0.8 Å towards the site.", "At a charge of +4, +3, +2 and 0 at least one starting structure didn't settle, or rearranged the whole cell, and is left out. At a charge of 0 or above, the vacancy's holes can bond the anions around it in many ways. So further starting structures brought those anions together, or moved one towards the empty site. The most promising new structures, if any, were also relaxed in r²SCAN, and count where it finds them clearly lower. A still lower one isn't ruled out. That near the valence-band top, and at so high a charge, (+3/+2) may not lie in the gap at all, given the error of the correction for the cell's size.", "These further numbers aren't settled. Another state at a charge of +2 isn't counted, since the whole cell rearranged. If it is counted, then by r²SCAN's own states, at +4, +3, +2, +1, 0, −1 and −2, without the trapped one, the uncounted state at a charge of +2 misses being stable by 0.61 eV."], "on_the_method": {"known_error": "This sort of defect wasn't checked systematically, but donors' levels deeper than 0.1 eV were 0.4 eV from measured ones on average, and anion vacancies' 0.6 eV; formation energies were 0.5 eV off for Schottky and Frenkel pairs, nearly all in halides, and a like calculation of neutral oxygen vacancies was 0.8 eV off."}}, "run_times": {"this_property": ["Our DFT code, r²SCAN single point (9 atoms, 100 k-points): 7 s on 4 vCPUs (AMD EPYC).", "Our DFT code, HSE06 single point with band energies (9 atoms, 50 k-points, bands at 4 k-points): 43 s on 16 vCPUs (AMD EPYC).", "Our DFT code, r²SCAN single point with band energies (9 atoms, 162 k-points, bands at 4 k-points): 7 s on 4 vCPUs (AMD EPYC).", "Our DFT code, r²SCAN DFPT Γ-point phonons, permittivity and Born charges with their ground state (9 atoms, 100 k-points, further k-points of its own for the field's response): 17 s on 16 vCPUs (AMD EPYC).", "pydefect, finite-size charge corrections, 51 runs: 2 to 4 s each on 4 vCPUs (AMD EPYC), summing to 1.9 min.", "Its runs, timed or not, include those on the perfect crystal, and any on an element, but not those behind its hull of competing phases."]}}